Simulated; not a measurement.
{"formula": "Ba2EuSbO6", "space_group": "Fm-3m", "property": "band gap and magnetic moments under pressure", "method": {"name": "r²SCAN, from cells of slightly less and more volume with the shape and atoms relaxed, at 0 K", "program": "dft", "known_error": "In our tests of r²SCAN on nine mostly stiff crystals without moments, the gap's dE/d ln V was on average 1.0 eV from the measured one and its dE/dP 7 meV per GPa, though a soft crystal's error per GPa can be many times that, and those tests say nothing of a magnet's slopes."}, "notes": ["Those differ slightly, which adds to the error of any difference between the runs, and can by itself fail a check.", "The slopes leave out spin–orbit coupling, which can change them.", "The remaining notes are on the crystal's structure and ground state.", "r²SCAN puts Eu's filled 4f levels too high, which narrows the gap of a compound of divalent Eu or closes it, and its volume can be 5% too small. It also binds trivalent Eu too weakly, by about 0.6 eV for each Eu atom beyond its usual error, in our test against measurement.", "Beside the open 4f shell of trivalent Ce, Eu or Yb, the gap in r²SCAN usually opens at the 4f levels, and was 4 to 8 times too narrow in our tests on five oxides.", "r²SCAN can choose the wrong magnetic order, or give one to a crystal that really has none."], "caution": "Some of these results are doubtful; see the notes after them.", "values": {"gap_slope_with_pressure_meV_per_GPa": null, "gap_slope_with_log_volume_eV": null, "least_direct_gap_slope_with_log_volume_eV": null, "log_moment_slope_with_log_volume": null, "hydrostatic_bulk_modulus_GPa": null}, "structure": {"cell": {"a": 8.514}, "sites": [["Ba", "8c", 0.25, 0.25, 0.25], ["Eu", "4a", 0, 0, 0], ["Sb", "4b", 0.5, 0.5, 0.5], ["O", "24e", 0.2663, 0, 0]], "relaxed_in": "r²SCAN", "starting_structure": "a measured one from the Crystallography Open Database"}, "ground_state": {"method": "r²SCAN", "program": "dft", "energy_above_hull_meV_per_atom": 0, "band_gap_eV": 0.43, "band_gap_with_spin_orbit_eV": 0.41, "magnetic_order": "ferromagnetic", "kind_of_order_is_decided_in_this_method": false}, "notes_on_the_results": {"notes": ["Under pressure the energy jumps in a strained cell, as it does where the electrons end in another state, so no slope is given.", "Its elastic constants didn't settle whether the structure is mechanically stable, and these results are for it with its symmetry kept.", "The remaining notes are on the crystal's structure and ground state.", "Its Eu has a moment of about 6 μB, which marks it as trivalent, or nearly so. The real trivalent ion has no moment in its ground state, since its orbital moment, which is left out here, cancels its spin. r²SCAN also puts its one empty majority-spin 4f level at or just above the Fermi level, which closes any real gap or makes it far too narrow.", "The magnetic order is undecided, since the lowest states are too close to rank with confidence.", "The gap depends on the order: in r²SCAN and on the same k-points, another state, with opposed spins and no net moment, has a gap that is 0.15 eV wider.", "A distortion to a lower symmetry strains the crystal by up to 0.3%, which is averaged out in the structure that is given."]}, "run_times": {"this_property": ["r²SCAN relaxation in a fixed cell, 2 runs (10 atoms, 6×6×6 k-mesh, spin-polarised): 12 s (1 step) and 15 s (4 steps) on 16 vCPUs (AMD EPYC).", "r²SCAN relaxation in a fixed cell, 2 runs (10 atoms, 6×6×6 k-mesh, spin-polarised, 4 steps): 43 s to 1.9 min each on 16 vCPUs (AMD EPYC).", "Together these used 49 vCPU-minutes."]}}